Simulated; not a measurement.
{"material": "amorphous SiO₂/largely crystalline HfO₂ with an oxide layer of 50% Ce and 50% Gd", "family": "dipole layers between amorphous silica and largely crystalline hafnia", "design": {"dopant": "Ce", "codopant": "Gd", "share": 50}, "added_cations_1e14_per_cm2": {"Ce": 3.63, "Gd": 3.63}, "method": "Learned potentials made this structure. NEP89 quenched the two films, and PET-MAD relaxed them, and then, with every mass set to 25 u, melted the middle of the stack at 5000 K, held it at 3200 K for 4.5 ps, cooled it to 1400 K in 9 ps and then to 100 K, and relaxed it. r²SCAN in VASP at 420 eV (PAW, Γ point, dipole correction) then relaxed it for up to 12 steps, towards 0.12 eV/Å. Atoms tagged 0 stayed where the potentials put them, and those tagged 2 moved as one body. A threshold shift is the vacuum step of a blank, which is the same stack with a layer of HfO₂, less this stack's. The learned potential is poor for open 4f shells, so it melted Y in place of Gd, and only the DFT relaxation tells the two apart. There Gd is trivalent, with its 4f electrons held in the core, so their levels are left out of the gap. Our DFT code has no PAW file of Eu, Gd or Yb with 4f in the core, so VASP calculated these cells. The undoped ones are our DFT code's.", "check_against_measurements": "This method missed its check: for six elements, differences between mean shifts were 0.32 V off, where 0.25 was allowed and predicting no change gives 0.44. That supports a large change's direction, and not its size. The other quantities are unchecked. No measured shift was compared for Ce. Measured with Gd alone, in other stacks: about −0.35 V from a cap of unknown dose, though +0.11 V without the gate's silicon overlayer (Caraveo-Frescas et al., Applied Physics Letters, 2012).", "limits": "There is no silicon channel, gate metal or fixed charge, and the layer was put at the interface by hand. The potentials have no explicit long-range electrostatics. PET-MAD's energies favour large dipoles more than r²SCAN's do, so it probably exaggerates differences between layers. The slab's free faces can set its gap. The melt's height is fixed by an assumed volume for each oxide, which the added thickness mostly repeats.", "note": "This is one small glass. Its step scatters from glass to glass by 0.6 to 1.2 V, depending on the layer, so only the mean of many is a prediction. A state's shares are of its weight inside VASP's PAW spheres, and another division would give other shares.", "zero_of_the_shifts": "The blank only adds HfO₂ to HfO₂, which should shift nothing, yet its vacuum step lies 0.26 ± 0.05 V from that of the stack with no layer, for an unknown cause. So the zero of these shifts is unsure by about that much, and those from the blank were mostly more negative than the measured ones.", "threshold_shift_of_all_cells_V": {"mean": -0.372, "standard_error": 0.061, "cells": 125, "mean_from_the_stack_with_no_layer": -0.116}, "r2SCAN": {"vacuum_step_hafnia_less_silica_eV": -2.081, "slab_gap_eV": 1.087, "highest_filled_state_shares": {"Si": 0.0, "O": 0.85, "Hf": 0.03, "Ce": 0.08, "Gd": 0.04}, "lowest_empty_state_shares": {"Si": 0.0, "O": 0.02, "Hf": 0.0, "Ce": 0.98, "Gd": 0.0}, "threshold_shift_V": 0.387, "largest_force_left_eV_per_angstrom": 0.126, "dopants": {"Ce": {"effective_coordination_number": 6.04, "oxygen_bond_angstrom": 2.308, "share_of_its_oxygens_on_Si": 0.3, "share_of_its_oxygens_on_Hf": 0.7}, "Gd": {"effective_coordination_number": 5.48, "oxygen_bond_angstrom": 2.292, "share_of_its_oxygens_on_Si": 0.53, "share_of_its_oxygens_on_Hf": 0.47}}, "Si_O_Si_bridges": 39, "oxygens_on_one_Si": 18, "O_O_bonds": 0}, "structure_from_the_learned_potentials": {"cell_angstrom": [10.5, 10.5, 29.0], "elements": "Si O O O O O Si O O O O O Si Si O Si O O O Si O O O Si O Si Si Si O O Si Si O Si Si Si O O O Si Si O Si O O Si O O O O O Si O Si O O O O Si O Si O Si O O O O O O O O O O O O O O O Hf Hf O O O O O Hf Hf Hf Hf O O O O O O O Hf O Hf Hf O Hf O Hf Hf O O O O O Hf O O O O O O Hf O O O Hf O O Hf Hf O Hf O O Hf O Hf Hf O Hf O O O O O O Hf Hf O O O Ce Gd O O Gd O O O Ce Ce O O O O Gd Ce Gd O O", "tags": "1101111100111111100001001000011101100010000010000010101010100010111001111112221212212121112122112122222122211121121221121211111222122122111222111111111111111111111111", "positions_angstrom": [[5.616, 9.134, 13.325], [1.896, 4.85, 12.504], [5.498, 1.942, 7.622], [5.087, 9.0, 11.785], [5.819, 0.254, 13.634], [3.589, 8.002, 9.79], [2.568, 6.887, 9.215], [2.204, 3.835, 18.904], [8.62, 5.064, 6.523], [3.021, 6.167, 7.829], [5.628, 6.667, 10.757], [7.103, 8.606, 13.576], [5.084, 8.14, 10.41], [5.105, 1.769, 13.62], [4.466, 4.55, 11.623], [9.746, 3.461, 16.8], [7.222, 4.978, 11.743], [2.45, 4.68, 5.62], [6.457, 4.384, 7.852], [3.416, 8.642, 6.084], [3.221, 0.674, 7.262], [8.18, 5.785, 9.189], [1.993, 8.897, 6.88], [6.089, 3.212, 6.8], [9.842, 5.106, 16.608], [8.752, 9.887, 7.145], [2.376, 6.126, 6.314], [6.188, 8.374, 7.635], [5.011, 3.895, 5.797], [3.902, 1.318, 9.682], [2.892, 4.541, 11.27], [3.189, 1.641, 11.125], [9.232, 0.253, 5.845], [8.42, 5.806, 10.804], [0.336, 5.299, 12.506], [0.744, 7.982, 7.406], [3.233, 3.182, 7.615], [9.786, 8.64, 7.317], [1.113, 7.574, 8.944], [7.53, 5.58, 7.639], [8.826, 3.444, 6.424], [0.48, 1.343, 7.463], [0.002, 1.269, 5.903], [3.533, 9.895, 5.053], [2.463, 5.683, 10.241], [3.462, 3.5, 6.016], [7.404, 2.807, 5.953], [4.726, 8.61, 7.017], [8.807, 0.345, 8.464], [3.287, 2.171, 5.109], [5.383, 6.154, 13.42], [3.953, 1.818, 8.164], [4.579, 8.655, 14.505], [2.821, 0.724, 5.656], [2.5, 3.081, 10.774], [9.991, 2.781, 5.496], [4.408, 1.88, 12.186], [9.069, 2.975, 7.966], [5.663, 5.589, 11.951], [6.768, 6.92, 7.217], [9.789, 1.638, 8.523], [0.836, 6.633, 6.476], [2.129, 8.809, 19.324], [7.237, 9.408, 6.971], [2.085, 0.68, 11.722], [10.202, 1.778, 10.04], [10.34, 4.569, 13.88], [3.229, 7.18, 5.403], [1.272, 0.677, 5.142], [9.805, 4.994, 11.271], [6.361, 2.714, 13.978], [6.068, 8.663, 9.23], [8.553, 2.847, 15.876], [8.999, 5.238, 20.306], [0.816, 1.886, 19.997], [10.02, 5.373, 23.897], [1.963, 5.379, 23.937], [7.531, 3.631, 22.129], [2.644, 5.842, 18.181], [0.815, 0.124, 23.517], [8.904, 9.758, 15.977], [10.057, 3.623, 21.94], [1.964, 8.873, 23.937], [8.515, 7.252, 11.504], [4.764, 5.385, 23.878], [9.966, 0.362, 19.922], [3.395, 8.878, 22.402], [0.414, 3.926, 19.948], [0.481, 6.137, 15.188], [2.517, 10.349, 18.984], [4.766, 1.884, 23.88], [3.5, 8.634, 20.241], [10.057, 7.125, 21.941], [4.806, 7.13, 21.92], [9.024, 2.122, 13.205], [9.587, 7.722, 17.692], [8.648, 5.381, 22.425], [6.09, 2.474, 19.092], [8.647, 1.881, 22.424], [0.815, 7.126, 23.519], [7.533, 7.133, 22.129], [6.056, 0.133, 23.512], [4.764, 8.882, 23.876], [0.186, 9.242, 16.654], [0.816, 3.625, 23.519], [2.277, 0.125, 22.119], [4.805, 3.628, 21.924], [4.438, 4.252, 17.659], [6.636, 7.693, 16.394], [0.666, 2.831, 16.406], [6.057, 3.632, 23.512], [6.537, 5.168, 15.624], [10.322, 0.294, 18.013], [7.204, 5.383, 23.941], [7.448, 7.019, 18.801], [2.279, 3.628, 22.122], [10.02, 8.881, 23.896], [7.961, 6.174, 16.826], [8.588, 1.844, 20.32], [1.966, 1.874, 23.936], [5.08, 9.708, 17.725], [6.057, 7.133, 23.509], [3.649, 5.548, 20.202], [0.303, 6.835, 13.01], [5.459, 6.943, 19.792], [9.02, 8.009, 13.308], [3.742, 1.856, 20.324], [3.396, 1.878, 22.405], [7.207, 1.884, 23.947], [7.529, 0.134, 22.13], [4.429, 3.66, 19.643], [7.204, 8.884, 23.942], [3.395, 5.38, 22.404], [4.493, 0.053, 19.518], [2.276, 7.128, 22.117], [8.647, 8.884, 22.423], [8.752, 9.051, 20.206], [0.816, 5.908, 19.37], [3.992, 1.484, 17.675], [4.804, 0.131, 21.923], [10.024, 1.875, 23.893], [10.055, 0.121, 21.938], [9.65, 7.235, 19.67], [7.655, 3.687, 19.578], [0.695, 8.063, 15.186], [4.498, 6.819, 18.036], [2.274, 5.81, 16.186], [4.922, 6.554, 15.54], [8.162, 3.952, 13.875], [9.52, 9.886, 13.09], [7.481, 4.41, 17.77], [4.028, 10.416, 15.953], [6.004, 9.015, 19.82], [8.853, 6.668, 14.916], [6.136, 4.983, 20.056], [5.856, 2.842, 16.702], [1.812, 1.681, 17.808], [4.157, 1.848, 14.916], [0.678, 8.82, 20.016], [6.553, 0.899, 16.364], [1.87, 10.455, 16.323], [10.454, 1.027, 11.972], [7.179, 9.22, 17.881], [8.061, 0.685, 14.58], [9.658, 3.352, 18.465], [2.022, 7.896, 18.012]]}, "structure_after_r2SCAN": {"cell_angstrom": [10.5, 10.5, 29.0], "elements": "Si O O O O O Si O O O O O Si Si O Si O O O Si O O O Si O Si Si Si O O Si Si O Si Si Si O O O Si Si O Si O O Si O O O O O Si O Si O O O O Si O Si O Si O O O O O O O O O O O O O O O Hf Hf O O O O O Hf Hf Hf Hf O O O O O O O Hf O Hf Hf O Hf O Hf Hf O O O O O Hf O O O O O O Hf O O O Hf O O Hf Hf O Hf O O Hf O Hf Hf O Hf O O O O O O Hf Hf O O O Ce Gd O O Gd O O O Ce Ce O O O O Gd Ce Gd O O", "tags": "1101111100111111100001001000011101100010000010000010101010100010111001111112221212212121112122112122222122211121121221121211111222122122111222111111111111111111111111", "positions_angstrom": [[5.61, 9.07, 13.254], [1.867, 4.601, 12.414], [5.498, 1.942, 7.622], [5.097, 8.958, 11.725], [5.557, 0.192, 13.642], [3.567, 7.992, 9.775], [2.537, 6.887, 9.204], [2.102, 3.786, 18.636], [8.62, 5.064, 6.523], [3.021, 6.167, 7.829], [5.638, 6.649, 10.618], [7.159, 8.756, 13.505], [5.074, 8.129, 10.342], [5.032, 1.777, 13.53], [4.432, 4.551, 11.469], [9.652, 3.371, 16.609], [7.185, 4.911, 11.596], [2.45, 4.68, 5.62], [6.457, 4.384, 7.852], [3.416, 8.642, 6.084], [3.221, 0.674, 7.262], [8.208, 5.8, 9.154], [1.993, 8.897, 6.88], [6.089, 3.212, 6.8], [9.749, 5.01, 16.421], [8.752, 9.887, 7.145], [2.376, 6.126, 6.314], [6.188, 8.374, 7.635], [5.011, 3.895, 5.797], [3.953, 1.211, 9.648], [2.859, 4.475, 11.137], [3.23, 1.618, 11.046], [9.232, 0.253, 5.845], [8.423, 5.76, 10.755], [0.34, 5.146, 12.416], [0.744, 7.982, 7.406], [3.233, 3.182, 7.615], [9.786, 8.64, 7.317], [1.092, 7.584, 8.947], [7.53, 5.58, 7.639], [8.826, 3.444, 6.424], [0.48, 1.343, 7.463], [0.002, 1.269, 5.903], [3.533, 9.895, 5.053], [2.358, 5.703, 10.251], [3.462, 3.5, 6.016], [7.404, 2.807, 5.953], [4.726, 8.61, 7.017], [8.807, 0.345, 8.464], [3.287, 2.171, 5.109], [5.431, 6.116, 13.269], [3.953, 1.818, 8.164], [4.558, 8.49, 14.374], [2.821, 0.724, 5.656], [2.547, 3.027, 10.556], [9.991, 2.781, 5.496], [4.459, 1.969, 12.066], [9.069, 2.975, 7.966], [5.649, 5.557, 11.79], [6.768, 6.92, 7.217], [9.789, 1.638, 8.523], [0.836, 6.633, 6.476], [2.048, 8.765, 19.063], [7.237, 9.408, 6.971], [2.189, 0.683, 11.779], [10.241, 1.779, 10.029], [10.334, 4.46, 13.811], [3.229, 7.18, 5.403], [1.272, 0.677, 5.142], [9.765, 4.88, 11.216], [6.355, 2.607, 13.905], [6.068, 8.705, 9.215], [8.421, 2.756, 15.754], [8.913, 5.204, 20.051], [0.741, 1.838, 19.757], [9.93, 5.325, 23.62], [1.873, 5.331, 23.659], [7.441, 3.583, 21.851], [2.539, 5.786, 17.974], [0.725, 0.076, 23.239], [8.785, 9.681, 15.912], [9.968, 3.575, 21.662], [1.874, 8.824, 23.659], [8.53, 7.172, 11.52], [4.675, 5.337, 23.6], [9.895, 0.331, 19.668], [3.306, 8.83, 22.124], [0.349, 3.869, 19.715], [0.363, 6.061, 15.033], [2.427, 10.307, 18.746], [4.676, 1.836, 23.602], [3.411, 8.554, 19.972], [9.967, 7.077, 21.663], [4.716, 7.082, 21.642], [8.972, 2.117, 13.1], [9.546, 7.566, 17.446], [8.558, 5.333, 22.147], [6.015, 2.459, 18.871], [8.558, 1.833, 22.146], [0.726, 7.078, 23.241], [7.443, 7.085, 21.851], [5.966, 0.085, 23.234], [4.675, 8.834, 23.598], [0.132, 9.157, 16.488], [0.727, 3.576, 23.241], [2.187, 0.077, 21.841], [4.715, 3.58, 21.646], [4.337, 4.202, 17.43], [6.555, 7.585, 16.179], [0.556, 2.729, 16.161], [5.968, 3.584, 23.234], [6.456, 5.054, 15.47], [10.271, 0.23, 17.776], [7.115, 5.335, 23.664], [7.347, 6.996, 18.567], [2.19, 3.58, 21.844], [9.93, 8.833, 23.618], [7.896, 6.106, 16.655], [8.502, 1.786, 20.062], [1.877, 1.826, 23.658], [4.929, 9.603, 17.477], [5.968, 7.084, 23.231], [3.554, 5.498, 19.938], [0.341, 6.69, 12.901], [5.375, 6.912, 19.548], [9.092, 7.982, 13.275], [3.652, 1.818, 20.06], [3.307, 1.829, 22.127], [7.118, 1.836, 23.669], [7.44, 0.086, 21.852], [4.356, 3.615, 19.403], [7.115, 8.836, 23.664], [3.306, 5.332, 22.126], [4.392, 0.009, 19.246], [2.187, 7.08, 21.839], [8.558, 8.835, 22.145], [8.688, 9.008, 19.937], [0.751, 5.86, 19.155], [3.948, 1.416, 17.485], [4.714, 0.083, 21.645], [9.935, 1.827, 23.615], [9.966, 0.073, 21.66], [9.581, 7.186, 19.44], [7.573, 3.654, 19.384], [0.31, 8.033, 14.897], [4.389, 6.764, 17.808], [2.158, 5.794, 15.982], [4.861, 6.443, 15.399], [8.091, 3.985, 13.738], [9.55, 9.868, 13.029], [7.417, 4.379, 17.597], [3.95, 10.366, 15.684], [5.911, 8.996, 19.564], [8.711, 6.486, 14.693], [6.045, 4.958, 19.823], [5.819, 2.793, 16.509], [1.757, 1.653, 17.569], [4.073, 1.952, 14.814], [0.599, 8.758, 19.758], [6.484, 0.776, 16.258], [1.768, 10.354, 16.068], [10.517, 1.037, 11.972], [7.08, 9.212, 17.607], [7.981, 0.608, 14.39], [9.596, 3.283, 18.268], [1.909, 7.871, 17.728]]}, "run_times": ["melt and quench of 2 cells with the learned potential PET-MAD, 64 runs (166 atoms): 2,301 to 6,951 s each on 4 vCPUs (AMD EPYC, Intel Xeon).", "r²SCAN relaxation in VASP, 128 runs (166 atoms): 1,410 to 22,341 s each on 16 vCPUs (AMD EPYC, Intel Xeon).", "HSE06 single point in VASP, 4 runs (166 atoms): 1,555 to 2,785 s each on 16 vCPUs (AMD EPYC, Intel Xeon)."]}